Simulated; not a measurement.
{"formula": "Sc5PSe5", "space_group": "C2/m", "property": "Bader charges", "method": {"name": "r²SCAN, with Bader's analysis of the density", "program": "our DFT code", "known_error": "In our tests on over 100 crystals, our DFT code's and VASP's mean charges of an element differed by 0.01 e in the median, and by about 0.3 e at most, in perchlorates, where our DFT code's match a calculation with all the electrons."}, "notes": ["Sites are numbered by element in the order of the structure's list, and are given only where an element's atoms differ by 0.05 e or more.", "A Bader charge is not an oxidation state: in a salt it's usually smaller, and in an alloy it also counts how the atoms share the space.", "Our own script averages the atoms' charges, and gives any maximum of the density on a bond between two like atoms of a non-metal or metalloid to those atoms.", "Electrons between the atoms, as in an electride, count as an atom's unless the density has a maximum there."], "structure": {"cell": {"a": 12.124, "b": 5.411, "c": 7.622, "beta": 108.44}, "sites": [["Sc", "2a", 0, 0, 0], ["Sc", "4i", 0.341, 0, 0.6744], ["Sc", "4i", 0.3429, 0, 0.1675], ["P", "2b", 0, 0.5, 0], ["Se", "2d", 0, 0.5, 0.5], ["Se", "4i", 0.1687, 0, 0.8342], ["Se", "4i", 0.1703, 0, 0.3339]], "relaxed_in": "r²SCAN", "starting_structure": "a calculated one from the Alexandria database"}, "values": {"mean_charges_e": {"Sc": 1.71, "P": -1.91, "Se": -1.33}, "charges_of_unlike_sites_e": {"Se1": -1.27, "Se2": -1.34, "Se3": -1.34}, "mean_basin_volumes_Å3": {"Sc": 10.9, "P": 28.4, "Se": 30.8}}, "ground_state": {"method": "r²SCAN", "program": "our DFT code", "energy_above_hull_meV_per_atom": 4, "magnetic_order": "none"}, "run_times": {"this_property": ["Our DFT code, r²SCAN single point with Bader charges (11 atoms, 432 k-points): 20 s on 16 vCPUs (AMD EPYC)."]}}